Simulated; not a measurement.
{"formula": "LiSr3RuO6", "space_group": "R-3c", "property": "effective masses", "method": {"name": "r²SCAN without spin–orbit coupling or phonons, as the bare bands' conductivity masses, averaged over each edge's carriers at 300 K", "program": "The DFT code and BoltzTraP2 26.3.1", "known_error": "We have no test on magnets or on bands as narrow as its electrons' and holes', whose masses depend strongly on the functional, and whose real carriers often hop as small polarons."}, "notes": ["A carrier's mass is the harmonic mean over directions.", "The distance to the next band is the least at one k-point, among the states within 0.1 eV of the edge.", "The moments are held in their order, which a real crystal may have lost at 300 K. Another order, even of nearly the same energy, can halve or double a heavy mass.", "Coordinates of k are in the reciprocal axes of the conventional cell.", "The remaining notes are on the crystal's structure and ground state.", "r²SCAN can choose the wrong magnetic order, or give one to a crystal that really has none."], "caution": "Some of these results are doubtful; see the notes after them.", "structure": {"cell": {"a": 9.643, "c": 11.088}, "sites": [["Li", "6a", 0, 0, 0.25], ["Sr", "18e", 0.3587, 0, 0.25], ["Ru", "6b", 0, 0, 0], ["O", "36f", 0.0216, 0.1739, 0.395]], "relaxed_in": "r²SCAN", "starting_structure": "a calculated one from the Materials Project"}, "values": {"electron_mass_mₑ": 6.3, "electron_masses_by_direction_mₑ": {"in the ab plane": 6.0, "along c": 6.8}, "electron_density_of_states_mass_mₑ": 10, "effective_density_of_conduction_states_at_300_K_per_cm3": 8.4e+20, "conduction_bottom_at": "zone-boundary point k = (0.5, 0, 0.5)", "distance_to_the_next_conduction_band_of_its_spin_eV": 0.0, "hole_mass_mₑ": 9.0, "hole_masses_by_direction_mₑ": {"in the ab plane": 8.3, "along c": 11}, "hole_density_of_states_mass_mₑ": 18, "effective_density_of_valence_states_at_300_K_per_cm3": 1.9e+21, "valence_top_at": "zone-boundary point k = (0.5, 0, 0.5)", "distance_to_the_next_valence_band_of_its_spin_eV": 0.0}, "ground_state": {"method": "r²SCAN", "program": "dft", "energy_above_hull_meV_per_atom": 0, "magnetic_order": "antiferromagnetic"}, "notes_on_the_results": {"notes": ["The gap of these bands, 1.62 eV, is well under HSE06's, 2.93, so their edges may be other states than the real ones, or have other shapes.", "The remaining notes are on the crystal's structure and ground state.", "Without a U, the gap in r²SCAN of a compound with moments on an open d shell can be several times too narrow.", "The ground state leaves out spin–orbit coupling, which is strong on Ru, and can change or remove the moments, and with them the order and any gap."]}, "run_times": {"this_property": ["r²SCAN single point with band energies, 5 runs (22 atoms, 128 k-points, spin-polarised): from 15 s (bands at 35 k-points) to 62 s (bands at 320 k-points) on 16 vCPUs (AMD EPYC), summing to 3.4 min.", "BoltzTraP2, band interpolation and Boltzmann transport (22 atoms, 12 bands, 436 irreducible k-points): 7 s on 4 vCPUs (AMD EPYC).", "Together these used 55 vCPU-minutes."]}}